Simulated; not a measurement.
{"formula": "YPO4", "space_group": "P2_1/c", "property": "phonon spectrum", "method": {"name": "harmonic phonons by finite displacements in r²SCAN", "program": "The DFT code for the forces and phonopy 4.13 for the interpolation, with our own scripts for the force constants and sums", "known_error": "In our tests of r²SCAN on insulators without moments, the highest optical frequency at Γ, without any longitudinal shift, was typically 1.3% from the measured one (91 crystals) and the entropy at 298 K 1.2% (62), with nine in ten within about 6 and 4%, but one soft polar mode was 30% too low."}, "notes": ["The force constants are from frozen waves at 8 distinct wavevectors, on a superlattice that is at least 12 Å across.", "The LO–TO splitting is from Born charges and ε∞ found by perturbation theory with r²SCAN.", "The optical frequencies at Γ are without the shift of the longitudinal modes.", "The sums over the modes are given whether or not the crystal survives to each temperature, and leave out anharmonicity and thermal expansion.", "An instability between the calculated wavevectors could be missed, as could a weak one to a uniform strain.", "The Debye temperature is that of a Debye spectrum with the same mean frequency, and can lie far from the usual one, which rests on the sound waves.", "The dispersion's lines are in the reciprocal axes of the conventional cell, and run from Γ up to the wave that doubles the primitive cell. A point with * is interpolated, which is least sure for the lowest branches, and can make a real mode imaginary. At ζ = 0 the longitudinal modes have their shift for that direction.", "Wavevectors q are in the reciprocal axes of the conventional cell.", "The remaining notes are on the crystal's structure and ground state.", "The gap in r²SCAN is typically 20 to 30% too narrow, by our tests."], "values": {"has_imaginary_modes": false, "highest_frequency_cm-1": 1187, "optical_frequencies_at_gamma_cm-1": [102, 110, 114, 118, 139, 143, 151, 160, 172, 182, 182, 186, 189, 194, 195, 200, 202, 204, 228, 235, 238, 243, 244, 251, 256, 267, 270, 286, 287, 303, 310, 318, 323, 390, 403, 413, 429, 472, 487, 503, 515, 532, 532, 555, 563, 565, 572, 580, 597, 620, 632, 634, 644, 966, 968, 974, 985, 998, 1009, 1011, 1030, 1032, 1039, 1050, 1077, 1085, 1092, 1102, 1109], "highest_longitudinal_frequency_at_gamma_cm-1": 1187, "frequencies_at_zone_boundary_cm-1": {"q = (0, 0, 1/2)": [71, 71, 96, 96, 119, 119, 128, 128, 139, 139, 163, 163, 181, 181, 199, 199, 205, 205, 213, 213, 223, 223, 235, 235, 251, 251, 263, 263, 275, 275, 286, 286, 298, 298, 317, 317, 389, 389, 428, 428, 481, 481, 508, 508, 534, 534, 555, 555, 586, 586, 590, 590, 626, 626, 640, 640, 970, 970, 976, 976, 998, 998, 1020, 1020, 1057, 1057, 1073, 1073, 1088, 1088, 1134, 1134], "q = (0, 1/2, 0)": [78, 78, 92, 92, 122, 122, 137, 137, 150, 150, 159, 159, 165, 165, 191, 191, 196, 196, 202, 202, 211, 211, 234, 234, 258, 258, 267, 267, 283, 283, 290, 290, 303, 303, 321, 321, 394, 394, 423, 423, 488, 488, 503, 503, 547, 547, 556, 556, 572, 572, 586, 586, 627, 627, 640, 640, 971, 971, 977, 977, 1008, 1008, 1034, 1034, 1060, 1060, 1067, 1067, 1094, 1094, 1115, 1115], "q = (1/2, 0, 0)": [84, 89, 100, 107, 123, 126, 131, 146, 155, 160, 167, 170, 177, 185, 198, 204, 216, 218, 221, 224, 228, 241, 244, 247, 249, 252, 253, 259, 268, 268, 272, 292, 300, 303, 324, 333, 392, 397, 416, 430, 467, 476, 478, 508, 532, 535, 553, 559, 569, 574, 579, 583, 639, 644, 649, 658, 971, 974, 975, 975, 1003, 1008, 1011, 1020, 1024, 1049, 1053, 1061, 1086, 1101, 1134, 1185], "q = (1/2, 0, 1/2)": [89, 89, 97, 97, 126, 126, 139, 139, 150, 150, 169, 169, 178, 178, 190, 190, 205, 205, 219, 219, 230, 230, 242, 242, 249, 249, 262, 262, 279, 279, 287, 287, 300, 300, 334, 334, 392, 392, 419, 419, 476, 476, 492, 492, 533, 533, 561, 561, 565, 565, 582, 582, 649, 649, 655, 655, 969, 969, 979, 979, 1007, 1007, 1026, 1026, 1035, 1035, 1058, 1058, 1086, 1086, 1160, 1160], "q = (0, 1/2, 1/2)": [90, 90, 102, 102, 114, 114, 138, 138, 151, 151, 153, 153, 185, 185, 194, 194, 212, 212, 218, 218, 233, 233, 234, 234, 244, 244, 264, 264, 267, 267, 284, 284, 294, 294, 312, 312, 404, 404, 415, 415, 489, 489, 502, 502, 546, 546, 546, 546, 581, 581, 589, 589, 630, 630, 637, 637, 969, 969, 976, 976, 1008, 1008, 1010, 1010, 1066, 1066, 1069, 1069, 1109, 1109, 1112, 1112], "q = (1/2, 1/2, 1/2)": [99, 99, 120, 120, 125, 125, 140, 140, 157, 157, 173, 173, 175, 175, 186, 186, 208, 208, 213, 213, 232, 232, 247, 247, 251, 251, 267, 267, 272, 272, 278, 278, 314, 314, 323, 323, 388, 388, 418, 418, 482, 482, 484, 484, 550, 550, 552, 552, 563, 563, 579, 579, 650, 650, 652, 652, 969, 969, 976, 976, 1012, 1012, 1029, 1029, 1040, 1040, 1056, 1056, 1084, 1084, 1154, 1154], "q = (1/2, 1/2, 0)": [101, 101, 117, 117, 132, 132, 138, 138, 158, 158, 172, 172, 186, 186, 190, 190, 198, 198, 217, 217, 234, 234, 245, 245, 254, 254, 265, 265, 281, 281, 287, 287, 299, 299, 326, 326, 402, 402, 414, 414, 465, 465, 496, 496, 543, 543, 553, 553, 569, 569, 580, 580, 640, 640, 653, 653, 967, 967, 977, 977, 1008, 1008, 1012, 1012, 1038, 1038, 1066, 1066, 1097, 1097, 1153, 1153]}, "dispersion_cm-1": {"(ζ, 0, 0)": {"ζ = 0": [0, 0, 0, 102, 110, 114, 122, 139, 143, 151, 160, 172, 182, 182, 187, 189, 194, 195, 200, 202, 215, 235, 238, 243, 244, 251, 256, 257, 270, 286, 287, 303, 311, 318, 322, 349, 390, 403, 413, 429, 472, 487, 503, 515, 531, 532, 563, 565, 565, 572, 580, 597, 632, 634, 644, 650, 966, 970, 974, 985, 998, 1009, 1016, 1032, 1033, 1039, 1050, 1077, 1085, 1102, 1109, 1184], "ζ = 1/4*": [53, 58, 90, 99, 113, 129, 135, 148, 149, 153, 167, 176, 177, 186, 190, 193, 203, 205, 214, 217, 220, 230, 239, 241, 250, 253, 256, 259, 273, 275, 277, 288, 305, 309, 325, 339, 393, 399, 415, 428, 470, 485, 491, 510, 530, 534, 558, 561, 566, 573, 579, 592, 637, 638, 650, 652, 970, 971, 975, 980, 1002, 1006, 1012, 1024, 1030, 1046, 1051, 1074, 1090, 1091, 1124, 1184], "ζ = 1/2": [84, 89, 100, 107, 123, 126, 131, 146, 155, 160, 167, 170, 177, 185, 198, 204, 216, 218, 221, 224, 228, 241, 244, 247, 249, 252, 253, 259, 268, 268, 272, 292, 300, 303, 324, 333, 392, 397, 416, 430, 467, 476, 478, 508, 532, 535, 553, 559, 569, 574, 579, 583, 639, 644, 649, 658, 971, 974, 975, 975, 1003, 1008, 1011, 1020, 1024, 1049, 1053, 1061, 1086, 1101, 1134, 1185]}, "(0, ζ, 0)": {"ζ = 0": [0, 0, 0, 102, 110, 117, 118, 139, 147, 151, 160, 172, 182, 183, 186, 189, 194, 195, 202, 204, 206, 228, 238, 243, 244, 251, 256, 267, 270, 283, 286, 303, 310, 318, 323, 333, 390, 403, 413, 429, 472, 490, 503, 515, 532, 555, 557, 565, 565, 572, 580, 597, 620, 632, 634, 644, 968, 970, 974, 985, 1009, 1011, 1030, 1032, 1039, 1050, 1077, 1085, 1092, 1097, 1102, 1125], "ζ = 1/4*": [41, 50, 87, 105, 108, 114, 128, 131, 150, 151, 160, 165, 170, 171, 188, 194, 194, 197, 203, 210, 210, 225, 232, 238, 247, 255, 258, 265, 268, 288, 292, 299, 307, 311, 322, 326, 389, 406, 411, 429, 477, 494, 499, 512, 536, 552, 558, 562, 564, 577, 578, 594, 622, 630, 636, 643, 970, 970, 974, 983, 1009, 1009, 1031, 1032, 1047, 1056, 1074, 1076, 1093, 1096, 1107, 1122], "ζ = 1/2": [78, 78, 92, 92, 122, 122, 137, 137, 150, 150, 159, 159, 165, 165, 191, 191, 196, 196, 202, 202, 211, 211, 234, 234, 258, 258, 267, 267, 283, 283, 290, 290, 303, 303, 321, 321, 394, 394, 423, 423, 488, 488, 503, 503, 547, 547, 556, 556, 572, 572, 586, 586, 627, 627, 640, 640, 971, 971, 977, 977, 1008, 1008, 1034, 1034, 1060, 1060, 1067, 1067, 1094, 1094, 1115, 1115]}, "(0, 0, ζ)": {"ζ = 0": [0, 0, 0, 102, 110, 114, 120, 139, 143, 151, 160, 172, 182, 182, 189, 190, 194, 195, 200, 202, 226, 235, 238, 243, 244, 251, 256, 259, 270, 286, 287, 298, 303, 311, 318, 341, 391, 403, 413, 429, 472, 487, 503, 515, 531, 532, 563, 565, 572, 580, 594, 597, 621, 632, 634, 644, 966, 968, 974, 985, 998, 1009, 1011, 1032, 1039, 1050, 1077, 1079, 1085, 1102, 1109, 1143], "ζ = 1/4*": [43, 50, 81, 87, 110, 120, 127, 130, 137, 151, 160, 165, 180, 184, 195, 197, 199, 200, 204, 208, 224, 228, 241, 242, 246, 250, 260, 266, 272, 278, 286, 287, 296, 313, 314, 333, 387, 398, 418, 431, 475, 486, 504, 514, 532, 533, 555, 561, 577, 588, 592, 593, 620, 632, 636, 642, 968, 968, 973, 982, 998, 1002, 1015, 1029, 1042, 1057, 1073, 1082, 1084, 1091, 1122, 1141], "ζ = 1/2": [71, 71, 96, 96, 119, 119, 128, 128, 139, 139, 163, 163, 181, 181, 199, 199, 205, 205, 213, 213, 223, 223, 235, 235, 251, 251, 263, 263, 275, 275, 286, 286, 298, 298, 317, 317, 389, 389, 428, 428, 481, 481, 508, 508, 534, 534, 555, 555, 586, 586, 590, 590, 626, 626, 640, 640, 970, 970, 976, 976, 998, 998, 1020, 1020, 1057, 1057, 1073, 1073, 1088, 1088, 1134, 1134]}}, "density_of_states": {"bin_width_cm-1": 100, "percent_of_modes": [3, 20, 22, 7, 8, 12, 6, 0, 0, 6, 13, 3]}, "mean_frequency_cm-1": 482, "mean_frequency_by_element_cm-1": {"Y": 174, "P": 652, "O": 517}, "debye_temperature_of_the_mean_frequency_K": 925, "widest_gap_cm-1": 303, "branch_groups": [{"branches": 36, "range_cm-1": [0, 358], "kinetic_energy_percent": {"O": 56, "Y": 33, "P": 12}}, {"branches": 4, "range_cm-1": [384, 431], "kinetic_energy_percent": {"O": 96}}, {"branches": 4, "range_cm-1": [465, 515], "kinetic_energy_percent": {"O": 95}}, {"branches": 8, "range_cm-1": [530, 597], "kinetic_energy_percent": {"O": 78, "P": 21}}, {"branches": 4, "range_cm-1": [620, 663], "kinetic_energy_percent": {"O": 76, "P": 23}}, {"branches": 4, "range_cm-1": [966, 985], "kinetic_energy_percent": {"O": 96}}, {"branches": 12, "range_cm-1": [998, 1187], "kinetic_energy_percent": {"O": 60, "P": 40}}], "zero_point_energy_meV_per_atom": 89.7, "vibrational_free_energy_meV_per_atom": {"50 K": 90, "100 K": 88, "200 K": 81, "298 K": 67, "600 K": -6, "1000 K": -155}, "vibrational_entropy_J_per_K_mol_atoms": {"50 K": 0.8, "100 K": 3.7, "200 K": 10.4, "298 K": 16.3, "600 K": 29.7, "1000 K": 41.3}, "isochoric_heat_capacity_J_per_K_mol_atoms": {"50 K": 2.1, "100 K": 6.7, "200 K": 12.8, "298 K": 16.5, "600 K": 21.6, "1000 K": 23.6}, "isochoric_specific_heat_at_298_K_J_per_g_K": 0.537, "mean_on_site_force_constant_N_per_m": {"Y": 195, "P": 1029, "O": 347}, "rms_displacement_along_one_axis_at_298_K_Å": {"Y": 0.069, "P": 0.062, "O": 0.085}, "rms_displacement_along_one_axis_at_0_K_Å": {"Y": 0.036, "P": 0.038, "O": 0.056}, "rms_displacement_by_axis_at_298_K_Å": {"Y": {"a": 0.072, "b": 0.065, "c": 0.07}, "P": {"a": 0.059, "b": 0.062, "c": 0.062}, "O": {"a": 0.083, "b": 0.087, "c": 0.085}}}, "measured": ["Measured on YPO4 (I41/amd): heat capacity 99.24 J/(mol K) (298.15 K, experimental value quoted from Gavrichev et al. 2010).", "Measured on YPO4 (I41/amd): heat capacity 17.302 J/(K·mol of atoms) (298 K).", "Measured on YPO4 (I41/amd): highest zone-centre phonon 1058 cm⁻¹ (Raman).", "Measured on YPO4 (I41/amd): highest zone-centre phonon 1056 cm⁻¹ (295 K, micro-Raman).", "Measured on YPO4 (I41/amd): standard entropy 93.84 J/(mol K) (298.15 K, experimental value quoted from Gavrichev et al. 2010).", "Measured on YPO4 (I41/amd): standard entropy 93.84 J/(mol K), or 15.64 J/(K·mol of atoms) (298.15 K, experimental value quoted from Gavrichev et al. 2010)."], "structure": {"cell": {"a": 6.292, "b": 6.777, "c": 7.912, "beta": 126.18}, "sites": [["Y", "4e", 0.1887, 0.1522, 0.2816], ["P", "4e", 0.311, 0.6603, 0.1981], ["O", "4e", 0.1208, 0.6616, 0.6144], ["O", "4e", 0.1807, -0.0014, 0.7475], ["O", "4e", 0.3447, 0.5993, 0.028], ["O", "4e", 0.4054, 0.2085, 0.1178]], "relaxed_in": "r²SCAN", "starting_structure": "a calculated one from the Materials Cloud three-dimensional crystals database, as copied in the data set Massive Atomic Diversity"}, "ground_state": {"method": "r²SCAN", "program": "dft", "energy_above_hull_meV_per_atom": 38, "magnetic_order": "none"}, "notes_on_the_results": {"notes": ["The zone's boundary is listed only where a wave doubles the cell. The softest mode there has 57% of its kinetic energy on Y, 32% on O and 11% on P, and moves the atoms mostly along a.", "The remaining notes are on the crystal's structure and ground state.", "The crystal lies 38 meV per atom above another structure of this formula, a measured one (COD 1530427) in space group I4_1/amd."]}, "run_times": {"this_property": ["r²SCAN single point (24 atoms, 48 k-points): 19 s on 4 vCPUs (AMD EPYC).", "r²SCAN single point, 162 runs: from 10 s (24 atoms, 48 k-points) to 40 s (48 atoms, 24 k-points) on 16 vCPUs (AMD EPYC), summing to 58 min.", "r²SCAN DFPT permittivity and Born charges with their ground state (24 atoms, 36 k-points, further k-points of its own for the field's response): 20 s on 16 vCPUs (AMD EPYC).", "phonopy, phonon spectrum and thermal properties from given force constants (24 atoms): 20 s on 4 vCPUs (Intel Xeon).", "phonopy, phonon density of states from given force constants (24 atoms): 6 s on 4 vCPUs (Intel Xeon).", "phonopy, phonon dispersion from given force constants (24 atoms): 2 s on 4 vCPUs (Intel Xeon).", "Together these used 16 vCPU-hours."]}}